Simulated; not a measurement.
{"formula": "AcHAt2", "space_group": "R3m", "property": "one free layer's structure and bands, and the energy to peel it off the crystal", "method": {"name": "r²SCAN+rVV10, with HSE06 for the gap that is marked so", "program": "dft", "known_error": "In our tests its exfoliation energies lay within the wide scatter of measurements for three crystals and 35% under the one measurement for a fourth, the gaps of 11 monolayers were on average a fifth narrower than tunnelling spectra give on a substrate (which itself narrows them), and the ionisation energies of three dichalcogenides were within 0.15 eV of the usual values on a substrate, so that with the narrow gaps their affinities came out 0.4 to 0.6 eV too large, while wide-gap BN's ionisation energy was 1.5 eV too small. Those tests were all without HSE06."}, "notes": ["Here k is in the reciprocal vectors of the layer's cell.", "The layer's other figures leave out spin–orbit coupling.", "The layer was relaxed with about 14 Å of vacuum between its images, keeping its symmetry, and wasn't tested for distortions or unstable vibrations. Its cell is converged to about 0.3% by its stress, with any steps made between relaxations in fixed cells.", "The space group and the ground state are the bulk crystal's, as are the sizes of the errors in the later notes, though their warnings about the method hold for the layer too.", "The remaining notes are on the crystal's structure and ground state.", "Nearly all the compounds of At from which the hull is built are copies of like elements' compounds, so a missing competing phase is likelier than usual.", "Spin–orbit coupling, left out unless a result names it, is strong in At. In our r²SCAN tests it raised four astatides' formation energies by 0.2 eV per At atom, lowered KAtF₄'s by as much, and narrowed the astatides' gaps by up to 0.9 eV.", "The gap in r²SCAN+rVV10 is typically 20 to 30% too narrow, by our tests.", "With spin–orbit coupling a gap in r²SCAN+rVV10 is usually too narrow, so it needn't be nearer the real one than the gap without."], "caution": "Some of these results are doubtful; see the notes after them.", "structure": {"free_layer": {"layer_group_in_its_standard_setting": "p-6m2", "cell": {"a": 4.409, "b": 4.409, "gamma": 120.0}, "columns": ["element", "x", "y", "height_Å"], "atoms": [["Ac", 0.0, 0.0, 0.0], ["H", 0.3333, 0.6667, 0.0], ["At", 0.6667, 0.3333, -2.347], ["At", 0.6667, 0.3333, 2.347]], "relaxed_in": "r²SCAN+rVV10"}, "bulk_crystal": {"cell": {"a": 4.409, "c": 24.4}, "sites": [["Ac", "3a", 0, 0, 0], ["H", "3a", 0, 0, 0.3333], ["At", "3a", 0, 0, 0.5705], ["At", "3a", 0, 0, 0.7628]], "relaxed_in": "r²SCAN+rVV10", "starting_structure": "a guess, made by putting other elements into another crystal's structure, with its cell estimated from like compounds, by learned potentials and a fit to DFT's volumes"}}, "values": {"exfoliation_energy_meV_per_Å2": 14.1, "exfoliation_energy_meV_per_atom": 59, "layer_band_gap_eV": 3.75, "layer_gap_is_direct": null, "layer_least_direct_gap_eV": 3.78, "layer_least_direct_gap_at": "Γ", "layer_band_gap_hse06_eV": 4.12, "layer_band_gap_with_spin_orbit_eV": 2.97, "layer_ionisation_energy_eV": 6.43, "layer_electron_affinity_eV": 2.68, "layer_magnetic_order": "none", "layer_thickness_between_outermost_nuclei_Å": 4.69, "layer_strain_when_freed_percent": 0.0, "layer_spacing_in_the_crystal_Å": 8.13, "shortest_contact_between_layers_Å": 4.28}, "ground_state": {"method": "r²SCAN+rVV10", "program": "dft", "energy_above_hull_meV_per_atom": 0, "magnetic_order": "none"}, "notes_on_the_results": {"notes": ["The layer's gap comes out indirect, with its valence top at a point near k = (0.07, 0.03) and its conduction bottom at Γ, but by under 0.1 eV, too little for the method to settle.", "In HSE06, by the DFT code, at the same positions and without spin–orbit coupling, the layer's gap is 4.12 eV, direct or nearly so. The crystal's gap in HSE06 is 3.88 eV.", "In the DFT code's r²SCAN+rVV10, the layer's gap is 2.97 eV with spin–orbit coupling and 3.75 eV without.", "The shortest contact between the crystal's layers is At–At, which may be partly a chemical bond, unlike those in the van der Waals crystals of our tests."]}, "run_times": {"this_property": ["r²SCAN+rVV10 single point, 5 runs (4 atoms): from 13 s to 22 s (both of those: 25 k-points, cell with vacuum) on 4 vCPUs (Intel Xeon), summing to 92 s.", "r²SCAN+rVV10 relaxation in a fixed cell, 2 runs (4 atoms, 25 k-points, cell with vacuum): 24 s (2 steps) and 51 s (4 steps) on 4 vCPUs (Intel Xeon).", "r²SCAN+rVV10 single point with band energies, 4 runs (4 atoms, 25 k-points, cell with vacuum): from 23 s (bands at 17 k-points) to 45 s (bands at 46 k-points) on 4 vCPUs (Intel Xeon), summing to 2.1 min.", "HSE06 single point with band energies, 2 runs (4 atoms): 21 s (25 k-points, bands at 3 k-points, cell with vacuum) and 24 s (49 k-points, bands at 4 k-points) on 16 vCPUs (AMD EPYC).", "r²SCAN+rVV10+SOC single point with band energies (4 atoms, 50 k-points, bands at 10 k-points, cell with vacuum): 60 s on 4 vCPUs (AMD EPYC).", "r²SCAN+rVV10+SOC single point with band energies (4 atoms, 50 k-points, with a search for the band edges over many further k-points, cell with vacuum): 65 s on 16 vCPUs (AMD EPYC).", "Together these used 53 vCPU-minutes."]}}